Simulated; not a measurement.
{"formula": "RuTa3Se8", "space_group": "Imm2", "property": "magnetic ground state among collinear orders", "method": {"name": "r²SCAN+rVV10", "program": "dft", "known_error": "On metals with no moment on V to Ni or in an f shell in our tests, it told rightly whether a magnet has a net moment or is an antiferromagnet in 4 of 7, gave moments to 7 of 18 that have no magnetic order, and made weak magnets' moments several times too large. Its competing phases and elements may have used any of our builds. Put on one zero, their energies agreed within 0.13 meV per atom in nine of ten, but about one magnetic run in fifty ended in another state."}, "notes": ["The moments are spins alone, and a site's is that within a sphere whose radius is about 0.4 of its atom's shortest bond.", "A label such as Ta2 counts that element's sites, in the structure's order.", "The values with spin–orbit coupling rest on a further run, with no atom moved and the spins started along c. All the others leave it out.", "The magnetic orders were compared without spin–orbit coupling, which is strong on Ta, and can change which is lowest.", "r²SCAN+rVV10 can give a metal moments that are too large, or that the real one lacks, and can choose the wrong order."], "caution": "Some of these results are doubtful; see the notes after them.", "values": {"magnetic_order": "antiferromagnetic", "kind_of_order_is_decided_in_this_method": true, "net_moment_μB_per_formula_unit": 0.0, "site_moments_μB": {"Ta2": [0.32, -0.32, 0.11, -0.11]}, "with_spin_orbit": {"sizes_of_spin_moments_μB": {"Ta": {"from": 0.0, "to": 0.31}}}, "without_it_on_the_same_k_points": {"sizes_of_spin_moments_μB": {"Ta": {"from": 0.0, "to": 0.32}}}, "list_of_orders": [{"order": "the ground state's order (spins opposed in all of the Ta2–Ta2 pairs at 5.86 Å)", "energy_meV_per_magnetic_atom": -22}, {"order": "parallel spins (0.3 μB on Ta)", "energy_meV_per_magnetic_atom": 0}, {"order": "spins opposed in none of the Ta2–Ta2 pairs at 5.86 Å and all at 12.79 Å (0.3 μB on Ta)", "energy_meV_per_magnetic_atom": 0.2}, {"order": "parallel spins", "energy_meV_per_magnetic_atom": 13.0}]}, "structure": {"cell": {"a": 3.459, "b": 25.609, "c": 5.857}, "sites": [["Ru", "2a", 0, 0, 0], ["Ta", "2b", 0, 0.5, 0.0115], ["Ta", "4d", 0, 0.2503, 0.993], ["Se", "4d", 0, 0.0647, 0.6769], ["Se", "4d", 0, 0.1842, 0.3269], ["Se", "4d", 0, 0.3148, 0.3286], ["Se", "4d", 0, 0.4394, 0.663]], "relaxed_in": "r²SCAN+rVV10", "starting_structure": "a calculated one, made by putting other elements into a structure from the Materials Project or the Crystallography Open Database and relaxing it with the learned potential PET-OMat"}, "ground_state": {"method": "r²SCAN+rVV10", "program": "dft", "energy_above_hull_meV_per_atom": 24}, "notes_on_the_results": {"notes": ["By their coarse meshes of k-points, the list's energies can be several meV off.", "Spins are parallel out to 3.46 Å, and opposed in all of the Ta2–Ta2 pairs at 5.86 Å and in all at 6.80 Å. The spins form alternating (011) layers, 5.7 Å apart.", "This is the lowest state found from 16 collinear starts. The list's distances and energies, per magnetic atom, are from rougher runs with fewer k-points, on the structure relaxed from parallel spins. With the two compared states relaxed and with the full k-points, this state lies 26 meV per magnetic atom below parallel spins. The list leaves out the state without moments, which lies at +29. The atoms that count as magnetic here are 1/3 of the Ta.", "Spin–orbit coupling takes the ground state's density of states at the Fermi level from 0.30 to 0.21 per eV per atom."]}}